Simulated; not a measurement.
{"formula": "Ca7Bi3N2", "space_group": "Cmmm", "property": "relaxed structure and formation energy", "method": {"name": "r²SCAN+rVV10", "program": "dft", "known_error": "On layered crystals in our tests, it missed measured formation enthalpies by 0.08 eV per atom and volumes by 1.9% on average. Its competing phases and elements may have used any of our builds. Put on one zero, their energies agreed within 0.13 meV per atom in nine of ten, but about one magnetic run in fifty ended in another state."}, "notes": ["A learned potential took the relaxation's first steps, and DFT finished it. No distortion of lower symmetry was looked for, except any that an order of spins or orbitals brings, so the crystal may be unstable against one.", "The values with spin–orbit coupling rest on a further run, with no atom moved. All the others leave it out.", "The hull is built from a list of measured and predicted phases of these elements, in the same method. Most of those were relaxed by a learned potential and then loosely by DFT, which in a few left the potential's cell as it was.", "Without spin–orbit coupling, which lowers free atoms of Tl, Pb, Bi and Po, the cohesive energy is too high.", "The states at the Fermi level are averaged over about 0.1 eV.", "A label such as Ca1 counts that element's sites, in the structure's order.", "The formation energy is relative to fcc Ca, rhombohedral Bi and N₂ molecules."], "caution": "Some of these results are doubtful; see the notes after them.", "values": {"formation_energy_eV_per_atom": -1.137, "energy_above_hull_meV_per_atom": 65, "cohesive_energy_eV_per_atom": 3.86, "band_gap_eV": 0.0, "states_at_fermi_level_per_eV_per_atom": 0.35, "unenhanced_sommerfeld_coefficient_mJ_per_K2_per_mol_of_atoms": 0.82, "density_g_per_cm3": 5.25, "volume_Å3_per_atom": 24.66, "magnetic_order": "none", "formation_energy_with_spin_orbit_eV_per_atom": -1.132, "band_gap_with_spin_orbit_eV": 0.0, "states_at_fermi_level_with_spin_orbit_per_eV_per_atom": 0.29, "dimensions_of_bonding": 2, "is_polar": false, "nearest_neighbours_Å": {"Ca–N": 2.4, "Ca–Bi": 3.33}, "neighbours": {"Ca1, Ca3 and Ca4": "2 N at 2.40 to 2.45 Å (179 to 180° apart), 8 Ca at 3.41 to 3.46 Å and 4 Bi at 3.33 to 3.45 Å", "Ca2": "1 N at 2.41 Å, 6 Ca (2 at 3.41, 2 at 3.44 and 2 at 3.80 Å) and 6 Bi (4 at 3.42 and 2 at 3.84 Å)", "Bi1": "12 Ca (8 at 3.42 and 4 at 3.45 Å) [cuboctahedron]", "Bi2": "10 Ca (8 at 3.33 to 3.42 and 2 at 3.84 Å)", "N": "6 Ca (2 at 2.40, 1 at 2.41 and 3 at 2.45 Å) [NCa₆ octahedron]"}, "shortest_distances_of_other_pairs_Å": {"Bi–Bi": 3.95}, "lowest_mixture_of_other_formulas": [{"formula": "Ca3BiN", "space_group": "Pm-3m", "share_of_atoms": 0.833, "formation_energy_eV_per_atom": -1.254, "structure_is_from": "the Materials Project"}, {"formula": "Ca11Bi10", "space_group": "I4/mmm", "share_of_atoms": 0.146, "formation_energy_eV_per_atom": -0.98, "structure_is_from": "the Materials Project"}, {"formula": "CaBi2", "space_group": "Cmcm", "share_of_atoms": 0.021, "formation_energy_eV_per_atom": -0.641, "structure_is_from": "the Materials Project"}], "energy_above_that_mixture_meV_per_atom": 65}, "structure": {"cell": {"a": 4.89, "b": 25.258, "c": 4.792}, "sites": [["Ca", "2a", 0, 0, 0], ["Ca", "4i", 0, 0.1924, 0], ["Ca", "4i", 0, 0.4031, 0], ["Ca", "4j", 0, 0.0963, 0.5], ["Bi", "2c", 0.5, 0, 0.5], ["Bi", "4j", 0, 0.3114, 0.5], ["N", "4i", 0, 0.0971, 0]], "relaxed_in": "r²SCAN+rVV10", "before_relaxation": {"source": "a calculated one from the Alexandria database", "space_group": "Cmmm", "cell": {"a": 4.941, "b": 25.564, "c": 4.847}, "sites": [["Ca", "2a", 0, 0, 0], ["Ca", "4i", 0, 0.1918, 0], ["Ca", "4i", 0, 0.4031, 0], ["Ca", "4j", 0, 0.0963, 0.5], ["Bi", "2c", 0.5, 0, 0.5], ["Bi", "4j", 0, 0.3104, 0.5], ["N", "4i", 0, 0.0972, 0]]}}, "notes_on_the_results": {"notes": ["The strongest bonds, judged by their lengths, form layers, and the shortest contact between those is Ca–Ca at 3.80 Å.", "Another structure of this formula, one from Alexandria in space group I4/mmm, lies 35 meV per atom below the crystal. That structure has a formation energy of −1.172 eV per atom and 25.1 Å³ per atom, and is listed with 12 atoms in its primitive cell. On its own mesh of k-points, that structure's gap is zero in r²SCAN+rVV10.", "No moments survive from a start with parallel spins.", "The Ca–Ca contact of 3.80 Å isn't counted as a bond, but is at most 5% longer than the bonds in Ca metal, so the crystal's bonding may well be three-dimensional after all."]}, "run_times": {"relaxation_and_ground_state": ["The learned potential PET-MAD, first guess at the structure, which DFT may not use (12 atoms): 13 s on 4 vCPUs (AMD EPYC).", "r²SCAN+rVV10 single point, 2 runs (12 atoms): 17 s (30 k-points, spin-polarised) and 17 s (100 k-points, light settings) on 4 vCPUs (Intel Xeon).", "r²SCAN+rVV10 single point, 2 runs (12 atoms): 11 s (100 k-points, spin-polarised, light settings) and 12 s (280 k-points) on 16 vCPUs (Intel Xeon).", "r²SCAN+rVV10 relaxation (12 atoms, 128 k-points, 5 steps): 12 s on 16 vCPUs (Intel Xeon).", "r²SCAN+rVV10 single point with band energies (12 atoms, 144 k-points, bands at 150 k-points): 22 s on 16 vCPUs (Intel Xeon).", "r²SCAN+rVV10 single point with density of states (12 atoms, 60 k-points, 480-point k-mesh for the density of states): 39 s on 16 vCPUs (AMD EPYC).", "r²SCAN+rVV10+SOC single point with density of states (12 atoms, 60 k-points, 480-point k-mesh for the density of states): 46 s on 16 vCPUs (Intel Xeon).", "Together these used 41 vCPU-minutes."]}}